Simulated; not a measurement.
{"subject": "A step of wet etching: the Si–O bond of Si(OH)₃–OZr(OH)₃, attacked in water by H₃O⁺ (hydrolysis), with 3 further water molecules", "context": "The cluster is a free molecule that stands for one site of a silicate of Zr, with no lattice to hold it. A metal starts with at most four neighbours here, fewer than it has in many solids, and so may react far more easily than its film. Its levels include its uptake of water, which is taken to be fast, so they aren't like for like with a nonmetal's. It can take up only the case's own few waters, which it shares with any second metal, so it may still have too few. The etchant is met in acid baths. Clusters and etchants are crossed systematically, so this needn't be a workable etch, and one step's rate isn't a film's etch rate.", "cluster_smiles": "[OH][Zr]([OH])([OH])[O:2][Si:1](O)(O)O", "etchant_smiles": "[OH3+:3]", "numbered_atoms": "1 is the centre, 2 leaves it, and 3 or an atom like it attacks. Protons on N, O, S and halogens are free to move, so the names are of the starting forms.", "total_charge": 1, "method": {"search": "A learned potential (OrbMol-v2), with a correction for the solvent that we fitted to DFT, searched at random for the complexes, intermediates and saddles, with protons passing directly or by way of the other molecules. It kept only paths on which the named etchant breaks the named bond, though a water may bind the centre too, and which leave the cluster's other bonds whole. So an attack by another of the molecules, on another bond or on a capping group may be faster. It also left out structures with a further bridge to a metal, which can be much lower. Most of that search ran on a quicker network that we taught to copy the potential, which then refined the lowest. A second search tried more of the waters on each metal, and other ways of sharing them and their protons, at the minima and saddles of the likelier paths, and a third did so again at those that then seemed to decide the barrier. DFT converged those that seemed clearly lower, and ωB97M-V chose among them. B3LYP-D4 binds each of a metal's ligands about 10 kJ/mol more weakly than ωB97M-V. That, and its liking for H₃O⁺, were then allowed for in choosing those forms, the paths and the side wells. All structures are closed shells, so no path by way of radicals, or of the solid's own electrons and holes, was searched.", "structures_and_vibrations": "B3LYP-D4 in PySCF, in a C-PCM continuum of water with SMD's radii (but at least 2 Å for metals), then converged the lowest candidates, followed each saddle downhill to both its ends by relaxations in short steps, and gave the vibrations, by differences of its forces. Its basis is def2-SVP on H to F, and def2-TZVP on heavier atoms without the main groups' f functions, with diffuse functions on N, chalcogens and halogens. Every structure, vibration and energy here is from DFT or beyond. ", "energies": "Final energies are single points by PySCF, in the def2-TZVPD basis with density fitting, in SMD's continuum of water at 25 °C, with SMD18's radii for Br and I and at least 2 Å for each metal. Elements past Kr have def2's scalar-relativistic core potentials, and there is no other relativity, no spin–orbit coupling and no counterpoise correction. The second continuum is C-PCM, with 1.2 times the van der Waals radii (1.32 Å for H, and at least 2.4 Å for metals) and no surface tensions. The values in a vacuum are on the same structures. There most ions with two or more negative charges don't bind their last electrons, which only the basis holds in. CCSD(T) is a composite estimate of its basis limit in a vacuum, with ωB97M-V's solvation energy added: Hartree–Fock in quadruple zeta, MP2's correlation extrapolated from triple and quadruple zeta (both by PySCF), and Psi4's DLPNO-CCSD(T) less its local MP2 in triple zeta, with its normal cut-offs, but for a tight one on pairs and looser ones on triples. The bases are jun-cc-pV(n+d)Z for H, B to F and Al to Cl, cc-pwCVnZ for the d block, and aug-cc-pwCVnZ less its highest diffuse shell for the heavier p block, with core potentials from Cu on. The d block's outer cores and the heavier p block's d shells are correlated, and other cores are frozen. On 14 small reactions of ours, the local approximation was 0.014 eV (0.6% of their mean size) from canonical CCSD(T) on average, and at most 0.04 eV (3%), and bound every complex a little too weakly.", "charges_and_bond_orders": "Charges, Wiberg's bond orders (both in intrinsic atomic orbitals) and frontier levels are ωB97M-V's in SMD. Atoms are numbered by their lines in that point's own structure, and angles are in degrees.", "free_energies": "A free energy adds to each method's energy the zero-point and thermal terms of a rigid rotor and harmonic oscillator, with Grimme's free-rotor entropy for soft modes, at 1 mol/L. Each state is the lowest arrangement that was found for it, with no symmetry number or entropy of conformers, so values are for one bond. Changes of conformer and of hydrogen bonds, the moves of protons away from an intermediate's centre or within the reactants' and products' complexes, and a metal's uptake of water are all taken to be fast.", "barriers_and_rates": "The barrier is the largest rise in free energy along the path, from the separate reactants, their complex, or any intermediate that is reached before that rise's top. B3LYP-D4, with estimated thermal terms, judges which minima off the path are so reached. But where such a minimum seemed deep enough to raise the barrier, and its way in lay within about 30 kJ/mol of that top, ωB97M-V at 25 °C settles it for all methods. Every method's barrier is along the path that is lowest by ωB97M-V, which needn't be its own lowest. Rates are Eyring's, with no tunnelling or recrossing. The continuum is that of pure water at 25 °C at every temperature, which is a rough stand-in for a hot or concentrated bath, and its own entropy is counted in the energy. Bringing molecules together costs a gas's entropy here, so a barrier from the separate reactants probably grows too fast with temperature, by roughly 15 kJ/mol in 100 K, and these rates give no reliable activation energy."}, "known_errors": "These calculations missed their check against measurements, in every method. On 31 measured rates of molecules in water, ωB97M-V's barriers are 13 kJ/mol (17%) off on average, which is over a hundredfold in rate. It orders 49 of 53 clearly different pairs of molecules' rates rightly, but its differences are about as far off as the measured ones are large. Against 19 etch rates of Si, Ge and their compounds, each taken as one site's barrier, it's 27 kJ/mol (30%) off, and orders only 16 of 21 clear pairs rightly, so it doesn't predict selectivities. Its 22 activation energies are 30 kJ/mol (51%) too low on average. No molecule tested an oxidation, fluoride's attack on Si, or any bond of Si or Ge but Si–O, and nothing tested HfO₂, ZrO₂, a low-k film or any III–V compound but AlN. For Si–O bonds, ωB97M-V's barriers are 13 kJ/mol (19%) too high on average for four methylsiloxanes with H₃O⁺ and OH⁻, but 30 (30%) too low against six etch rates of silica. Water's own path also runs in such a bath, so a barrier above water's doesn't mean that this etchant slows the step. In our own tests, three new searches in place of the one, with an earlier and less thorough way of following them up, moved 102 barriers by 4 kJ/mol (6%) on average, 13 of them by over 10, and by at most 26. Converging and vibrating the structures again in a triple-zeta basis on every atom moved 21 smaller cases' barriers by 1.2 kJ/mol (1.4%) on average, and by at most 4. The forces leave out the grid's response. Adding it, on a finer grid, moved 34 structures' free energies by 0.3 kJ/mol on average (0.4% of a typical barrier), and by at most 3.", "separate_reactants": {"about": "The zero of every level is the cluster alone at 1 mol/L, and the etchant together with its waters at 1 mol/L, each in the continuum. Its metal has taken up no more water there, so the other levels include any that it then binds.", "cluster": {"centre": "Si2", "centre's_charge": 1.95, "centre's_neighbours": [{"atoms": "Si2–O5", "group": "O(Zr), which leaves", "length_ang": 1.606, "bond_order": 0.8, "charge": -0.96, "hydrogen_bonds_accepted": 0}, {"atoms": "Si2–O1", "group": "OH", "length_ang": 1.646, "bond_order": 0.73, "charge": -0.92, "hydrogen_bonds_accepted": 0, "angle_from_the_leaving_atom": 112}, {"atoms": "Si2–O3", "group": "OH", "length_ang": 1.641, "bond_order": 0.73, "charge": -0.93, "hydrogen_bonds_accepted": 0, "angle_from_the_leaving_atom": 114}, {"atoms": "Si2–O4", "group": "OH", "length_ang": 1.641, "bond_order": 0.73, "charge": -0.92, "hydrogen_bonds_accepted": 0, "angle_from_the_leaving_atom": 107}], "highest_filled_eV": -11.077, "lowest_empty_eV": 0.472, "imaginary_modes_counted_as_real_per_cm": ["19i"]}, "etchant_with_its_waters": {"molecules": "H₃O⁺ + 3 H₂O", "highest_filled_eV": -12.24, "imaginary_modes_counted_as_real_per_cm": ["30i"]}}, "mechanism": "associative: the centre takes a new group, and the bond breaks afterwards", "lowest_path_found": [{"point": "the reactants' complex", "molecules": "SiZrH₁₁O₉⁺ + 2 H₂O", "free_energy_at_25_C_kJ_per_mol": {"ωB97M-V": -57.2, "PBE0-D3(BJ)": -42.2, "r²SCAN-D4": -52.5, "LC-ωPBE-D3(BJ)": -47.8, "ωB97M-V in C-PCM": -76.7}, "energy_without_thermal_terms_by_ωB97M-V_kJ_per_mol": -148.0, "centre": "Si6", "centre's_charge": 1.94, "centre's_neighbours": [{"atoms": "Si6–O5", "group": "O(Zr), which leaves", "length_ang": 1.61, "bond_order": 0.79, "charge": -0.93, "hydrogen_bonds_accepted": 0}, {"atoms": "Si6–O7", "group": "OH", "length_ang": 1.641, "bond_order": 0.74, "charge": -0.92, "hydrogen_bonds_accepted": 0, "angle_from_the_leaving_atom": 114}, {"atoms": "Si6–O8", "group": "OH", "length_ang": 1.655, "bond_order": 0.69, "charge": -0.89, "hydrogen_bonds_accepted": 1, "angle_from_the_leaving_atom": 106}, {"atoms": "Si6–O9", "group": "OH", "length_ang": 1.634, "bond_order": 0.76, "charge": -0.94, "hydrogen_bonds_accepted": 0, "angle_from_the_leaving_atom": 112}]}, {"point": "saddle 1", "what": "Between the two ends of its descents, Si6–O13 forms.", "unstable_mode_per_cm": "100i", "that_mode_mostly_changes": ["Si6–O13"], "free_energy_at_25_C_kJ_per_mol": {"ωB97M-V": 18.1, "PBE0-D3(BJ)": 35.5, "r²SCAN-D4": 21.0, "LC-ωPBE-D3(BJ)": 27.0, "ωB97M-V in C-PCM": 1.0}, "energy_without_thermal_terms_by_ωB97M-V_kJ_per_mol": -81.6, "centre": "Si6", "centre's_charge": 1.9, "centre's_neighbours": [{"atoms": "Si6–O5", "group": "OH(Zr), which leaves", "length_ang": 1.696, "bond_order": 0.62, "charge": -0.84, "hydrogen_bonds_accepted": 0}, {"atoms": "Si6–O7", "group": "OH", "length_ang": 1.641, "bond_order": 0.77, "charge": -0.9, "hydrogen_bonds_accepted": 0, "angle_from_the_leaving_atom": 122}, {"atoms": "Si6–O8", "group": "OH", "length_ang": 1.657, "bond_order": 0.71, "charge": -0.89, "hydrogen_bonds_accepted": 1, "angle_from_the_leaving_atom": 113}, {"atoms": "Si6–O9", "group": "OH", "length_ang": 1.688, "bond_order": 0.65, "charge": -0.9, "hydrogen_bonds_accepted": 1, "angle_from_the_leaving_atom": 93}, {"atoms": "Si6–O13", "group": "OH₂", "length_ang": 2.149, "bond_order": 0.28, "charge": -0.73, "hydrogen_bonds_accepted": 0, "angle_from_the_leaving_atom": 82}]}, {"point": "intermediate 1", "what": "an adduct", "molecules": "SiZrH₁₃O₁₀⁺ + H₂O", "free_energy_at_25_C_kJ_per_mol": {"ωB97M-V": 11.3, "PBE0-D3(BJ)": 24.8, "r²SCAN-D4": 10.9, "LC-ωPBE-D3(BJ)": 15.6, "ωB97M-V in C-PCM": -8.9}, "energy_without_thermal_terms_by_ωB97M-V_kJ_per_mol": -82.9, "centre": "Si6", "centre's_charge": 1.89, "centre's_neighbours": [{"atoms": "Si6–O5", "group": "OH(Zr), which leaves", "length_ang": 1.713, "bond_order": 0.6, "charge": -0.84, "hydrogen_bonds_accepted": 0}, {"atoms": "Si6–O7", "group": "OH", "length_ang": 1.715, "bond_order": 0.62, "charge": -0.9, "hydrogen_bonds_accepted": 1, "angle_from_the_leaving_atom": 95}, {"atoms": "Si6–O8", "group": "OH", "length_ang": 1.676, "bond_order": 0.68, "charge": -0.89, "hydrogen_bonds_accepted": 1, "angle_from_the_leaving_atom": 112}, {"atoms": "Si6–O9", "group": "OH", "length_ang": 1.653, "bond_order": 0.76, "charge": -0.9, "hydrogen_bonds_accepted": 0, "angle_from_the_leaving_atom": 121}, {"atoms": "Si6–O10", "group": "OH₂", "length_ang": 1.934, "bond_order": 0.38, "charge": -0.72, "hydrogen_bonds_accepted": 0, "angle_from_the_leaving_atom": 83}]}, {"point": "saddle 2", "what": "Between the two ends of its descents, H22 moves from O10 to O3.", "unstable_mode_per_cm": "610i", "that_mode_mostly_changes": ["O3–H22", "O10–H22"], "free_energy_at_25_C_kJ_per_mol": {"ωB97M-V": 9.2, "PBE0-D3(BJ)": 19.9, "r²SCAN-D4": 4.4, "LC-ωPBE-D3(BJ)": 10.3, "ωB97M-V in C-PCM": -10.7}, "energy_without_thermal_terms_by_ωB97M-V_kJ_per_mol": -79.5, "note": "By ωB97M-V, with the thermal terms, it lies under a neighbouring minimum, and so is no barrier from that side.", "centre": "Si6", "centre's_charge": 1.88, "centre's_neighbours": [{"atoms": "Si6–O5", "group": "OH(Zr), which leaves", "length_ang": 1.724, "bond_order": 0.58, "charge": -0.84, "hydrogen_bonds_accepted": 0}, {"atoms": "Si6–O7", "group": "OH", "length_ang": 1.689, "bond_order": 0.66, "charge": -0.88, "hydrogen_bonds_accepted": 1, "angle_from_the_leaving_atom": 112}, {"atoms": "Si6–O8", "group": "OH", "length_ang": 1.733, "bond_order": 0.6, "charge": -0.9, "hydrogen_bonds_accepted": 1, "angle_from_the_leaving_atom": 89}, {"atoms": "Si6–O9", "group": "OH", "length_ang": 1.663, "bond_order": 0.74, "charge": -0.91, "hydrogen_bonds_accepted": 0, "angle_from_the_leaving_atom": 126}, {"atoms": "Si6–O10", "group": "OH₂", "length_ang": 1.841, "bond_order": 0.46, "charge": -0.78, "hydrogen_bonds_accepted": 0, "angle_from_the_leaving_atom": 84}], "other_changing_bonds": [{"atoms": "O3–H22", "length_ang": 1.218, "bond_order": 0.4}, {"atoms": "O10–H22", "length_ang": 1.191, "bond_order": 0.43}]}, {"point": "intermediate 2", "what": "an adduct", "molecules": "SiZrH₁₃O₁₀⁺ + H₂O", "free_energy_at_25_C_kJ_per_mol": {"ωB97M-V": -3.4, "PBE0-D3(BJ)": 13.9, "r²SCAN-D4": -0.1, "LC-ωPBE-D3(BJ)": 1.4, "ωB97M-V in C-PCM": -23.6}, "energy_without_thermal_terms_by_ωB97M-V_kJ_per_mol": -100.4, "centre": "Si6", "centre's_charge": 1.88, "centre's_neighbours": [{"atoms": "Si6–O5", "group": "OH(Zr), which leaves", "length_ang": 1.85, "bond_order": 0.44, "charge": -0.83, "hydrogen_bonds_accepted": 0}, {"atoms": "Si6–O7", "group": "OH", "length_ang": 1.675, "bond_order": 0.71, "charge": -0.92, "hydrogen_bonds_accepted": 0, "angle_from_the_leaving_atom": 86}, {"atoms": "Si6–O8", "group": "OH", "length_ang": 1.695, "bond_order": 0.65, "charge": -0.86, "hydrogen_bonds_accepted": 1, "angle_from_the_leaving_atom": 86}, {"atoms": "Si6–O9", "group": "OH", "length_ang": 1.729, "bond_order": 0.63, "charge": -0.95, "hydrogen_bonds_accepted": 0, "angle_from_the_leaving_atom": 177}, {"atoms": "Si6–O10", "group": "OH", "length_ang": 1.702, "bond_order": 0.62, "charge": -0.85, "hydrogen_bonds_accepted": 2, "angle_from_the_leaving_atom": 86}]}, {"point": "saddle 3", "what": "Between the two ends of its descents, Si6–O5 breaks.", "unstable_mode_per_cm": "167i", "that_mode_mostly_changes": ["O5–Si6"], "free_energy_at_25_C_kJ_per_mol": {"ωB97M-V": 9.4, "PBE0-D3(BJ)": 29.7, "r²SCAN-D4": 16.0, "LC-ωPBE-D3(BJ)": 19.7, "ωB97M-V in C-PCM": -9.7}, "energy_without_thermal_terms_by_ωB97M-V_kJ_per_mol": -83.8, "centre": "Si6", "centre's_charge": 1.91, "centre's_neighbours": [{"atoms": "Si6–O5", "group": "OH(Zr), which leaves", "length_ang": 2.252, "bond_order": 0.24, "charge": -0.82, "hydrogen_bonds_accepted": 0}, {"atoms": "Si6–O7", "group": "OH", "length_ang": 1.668, "bond_order": 0.68, "charge": -0.87, "hydrogen_bonds_accepted": 1, "angle_from_the_leaving_atom": 81}, {"atoms": "Si6–O8", "group": "OH", "length_ang": 1.68, "bond_order": 0.68, "charge": -0.94, "hydrogen_bonds_accepted": 0, "angle_from_the_leaving_atom": 176}, {"atoms": "Si6–O9", "group": "OH", "length_ang": 1.666, "bond_order": 0.69, "charge": -0.87, "hydrogen_bonds_accepted": 1, "angle_from_the_leaving_atom": 80}, {"atoms": "Si6–O10", "group": "OH", "length_ang": 1.647, "bond_order": 0.75, "charge": -0.91, "hydrogen_bonds_accepted": 0, "angle_from_the_leaving_atom": 83}]}, {"point": "the products' complex", "molecules": "ZrH₉O₆⁺ + SiH₄O₄ + H₂O", "free_energy_at_25_C_kJ_per_mol": {"ωB97M-V": -37.3, "PBE0-D3(BJ)": -23.5, "r²SCAN-D4": -33.4, "LC-ωPBE-D3(BJ)": -29.9, "ωB97M-V in C-PCM": -53.8}, "energy_without_thermal_terms_by_ωB97M-V_kJ_per_mol": -117.1, "centre": "Si6", "centre's_charge": 1.95, "centre's_neighbours": [{"atoms": "Si6–O5", "group": "OH₂(Zr), which leaves", "length_ang": 5.93, "bond_order": 0, "charge": -0.71, "hydrogen_bonds_accepted": 0}, {"atoms": "Si6–O7", "group": "OH", "length_ang": 1.658, "bond_order": 0.69, "charge": -0.89, "hydrogen_bonds_accepted": 1}, {"atoms": "Si6–O8", "group": "OH", "length_ang": 1.63, "bond_order": 0.77, "charge": -0.95, "hydrogen_bonds_accepted": 0}, {"atoms": "Si6–O9", "group": "OH", "length_ang": 1.626, "bond_order": 0.77, "charge": -0.95, "hydrogen_bonds_accepted": 0}, {"atoms": "Si6–O10", "group": "OH", "length_ang": 1.631, "bond_order": 0.76, "charge": -0.92, "hydrogen_bonds_accepted": 0}], "imaginary_modes_counted_as_real_per_cm": ["12i"]}], "barrier": {"at_25_C_kJ_per_mol": {"ωB97M-V": 75.4, "PBE0-D3(BJ)": 77.6, "r²SCAN-D4": 73.5, "LC-ωPBE-D3(BJ)": 74.8, "ωB97M-V in C-PCM": 77.7}, "range_over_the_methods_kJ_per_mol": 4.2, "that_range_as_percent_of_ωB97M-V's_barrier": 6, "by_ωB97M-V_it_runs": "from the reactants' complex to saddle 1", "its_parts_by_ωB97M-V_kJ_per_mol": {"energy_in_a_vacuum": 65.2, "the_continuum": 1.2, "zero_point_energy": 2.8, "thermal_enthalpy": -5.2, "minus_T_times_entropy": 11.4}, "the_same_rise_by_the_structures'_B3LYP-D4_kJ_per_mol": 91.8}, "rates": [{"celsius": 25, "barrier_by_ωB97M-V_kJ_per_mol": 75.4, "log10_of_the_rate_per_second_with_1_mol_per_L_of_etchant": {"ωB97M-V": -0.4, "PBE0-D3(BJ)": -0.8, "r²SCAN-D4": -0.1, "LC-ωPBE-D3(BJ)": -0.3, "ωB97M-V in C-PCM": -0.8}}, {"celsius": 80, "barrier_by_ωB97M-V_kJ_per_mol": 77.1, "log10_of_the_rate_per_second_with_1_mol_per_L_of_etchant": {"ωB97M-V": 1.5, "PBE0-D3(BJ)": 1.1, "r²SCAN-D4": 1.7, "LC-ωPBE-D3(BJ)": 1.5, "ωB97M-V in C-PCM": 1.1}}, {"celsius": 160, "barrier_by_ωB97M-V_kJ_per_mol": 79.7, "log10_of_the_rate_per_second_with_1_mol_per_L_of_etchant": {"ωB97M-V": 3.3, "PBE0-D3(BJ)": 3.1, "r²SCAN-D4": 3.6, "LC-ωPBE-D3(BJ)": 3.4, "ωB97M-V in C-PCM": 3.1}}], "net_reaction": {"about": "That bond's reaction with the neutral reagent, between separate molecules in the continuum with no explicit water, each at 1 mol/L but for water, which is pure. Against eight measured equilibria, ωB97M-V's net reactions are 28 kJ/mol (109%) too favourable for the four in which HF replaces a borate's OH, and 6 (47%) off on average for the rest.", "smiles": "O + O[Si](O)(O)[O][Zr]([OH])([OH])[OH] >> O[Si](O)(O)O + [OH][Zr]([OH])([OH])[OH]", "free_energy_at_25_C_kJ_per_mol": {"ωB97M-V": 12.7, "PBE0-D3(BJ)": 13.3, "r²SCAN-D4": 11.0, "LC-ωPBE-D3(BJ)": 14.9, "CCSD(T)": 15.8, "ωB97M-V in C-PCM": 12.4}, "energy_without_thermal_terms_by_ωB97M-V_kJ_per_mol": 33.1}, "other_saddles_or_held_points": {"about": "These are the structures' own B3LYP-D4 energies, with no thermal terms, above the reactants' complex. None is on the paths above.", "list": [{"between": ["the reactants' complex", "intermediate 2"], "is_a_saddle": true, "energy_kJ_per_mol": 101.3, "changing_bonds_ang": ["O–H 1.17", "Si–O 1.85", "O–H 1.24"]}]}, "starts_in_the_search": 10636, "series": ["Si(OH)₃ bound to a metal through O, in which what changes is the group that leaves", "Si(OH)₃–OZr(OH)₃ with each etchant"], "structures_ang": {"the separate cluster": ["O 0.551 -0.863 -2.465", "Si 1.093 -1.087 -0.927", "O 0.850 -2.677 -0.603", "O 2.706 -0.822 -0.790", "O 0.374 -0.093 0.111", "Zr -0.959 0.975 1.136", "O -1.797 2.242 -0.129", "O -0.093 1.883 2.666", "O -2.342 -0.222 1.905", "H 0.480 0.044 -2.799", "H -1.749 3.208 -0.177", "H 3.302 -1.321 -1.368", "H -0.033 -3.050 -0.747", "H 0.793 2.274 2.696", "H -3.176 -0.490 1.492"], "the reactants' complex": ["O -1.967 1.545 -0.465", "Zr -0.628 0.924 0.909", "O -1.559 1.225 2.600", "O 1.286 0.428 2.076", "O -0.808 -1.036 0.557", "Si -0.654 -2.384 -0.309", "O -1.489 -3.662 0.295", "O 0.938 -2.822 -0.198", "O -1.130 -2.169 -1.857", "O 2.705 -0.768 0.152", "O 0.929 1.061 -0.757", "O 0.183 3.062 1.149", "O -0.897 0.415 -2.677", "H -2.441 2.389 -0.469", "H -1.620 1.638 3.470", "H 1.980 -0.023 1.526", "H -2.447 -3.695 0.148", "H 1.230 -3.627 -0.653", "H -1.052 -1.258 -2.238", "H 3.647 -0.961 0.035", "H -1.472 0.914 -2.041", "H 2.211 -1.609 0.000", "H 1.699 0.453 -0.633", "H 0.512 0.842 -1.624", "H 1.728 1.136 2.571", "H 0.581 3.515 0.387", "H -0.365 3.719 1.609", "H -1.099 0.746 -3.564"], "saddle 1": ["O 0.014 2.178 1.270", "Zr 0.031 1.780 -0.725", "O -1.759 2.386 -1.282", "O 1.849 0.450 -0.260", "O -1.038 -0.225 0.021", "Si -0.630 -1.360 1.212", "O -1.771 -2.213 2.025", "O 0.873 -1.099 1.860", "O -0.220 -2.547 0.084", "O 1.423 -1.675 -1.917", "O 1.151 3.246 -1.398", "O 0.145 0.529 -2.626", "O -1.177 0.257 2.517", "H 0.782 2.549 1.729", "H -2.643 1.995 -1.312", "H 1.772 0.002 0.612", "H -2.152 -1.839 2.833", "H 0.920 -0.590 2.684", "H -0.091 -3.445 0.421", "H 0.560 -0.375 -2.546", "H 0.865 -2.150 -1.250", "H 1.890 -2.346 -2.436", "H 2.094 3.460 -1.372", "H -1.349 -0.657 -0.794", "H 2.003 -0.290 -0.894", "H -0.669 0.433 -3.146", "H -2.128 0.452 2.547", "H -0.742 1.093 2.144"], "intermediate 1": ["O 0.318 1.768 -2.748", "Zr -0.075 1.808 -0.818", "O -2.105 1.473 -0.769", "O -0.189 1.375 1.445", "O -0.136 -0.556 -0.849", "Si -0.742 -1.789 0.174", "O 0.790 -2.497 0.475", "O -0.942 -1.249 1.747", "O -1.390 -3.180 -0.443", "O -2.441 -0.936 -0.182", "O -0.019 3.734 -0.474", "O 2.065 1.380 -0.309", "O 2.715 -0.701 1.107", "H 0.475 1.087 -3.415", "H -2.681 2.086 -0.287", "H 0.604 1.562 1.973", "H 1.027 -3.267 -0.061", "H -0.301 -1.625 2.371", "H -2.283 -3.115 -0.813", "H 2.713 1.491 -1.022", "H -3.115 -1.052 0.509", "H -2.400 0.081 -0.413", "H 0.743 -0.803 -1.184", "H -0.161 4.353 0.254", "H -0.502 0.478 1.723", "H 2.344 0.567 0.230", "H 3.601 -1.040 0.909", "H 2.087 -1.433 0.870"], "saddle 2": ["O 0.716 1.696 -2.811", "Zr 0.044 1.727 -0.976", "O -1.994 1.233 -1.221", "O -0.410 1.391 1.251", "O 0.043 -0.602 -0.915", "Si -0.680 -1.798 0.095", "O -0.981 -1.228 1.656", "O 0.901 -2.422 0.435", "O -1.232 -3.287 -0.401", "O -2.264 -1.018 -0.426", "O -0.153 3.655 -0.684", "O 2.075 1.436 -0.138", "O 2.624 -0.588 1.378", "H 1.157 1.155 -3.478", "H -2.668 1.849 -0.896", "H 0.234 1.733 1.891", "H -0.341 -1.541 2.313", "H 0.945 -3.350 0.705", "H -2.140 -3.304 -0.737", "H 2.828 1.544 -0.741", "H -3.002 -1.119 0.195", "H -2.223 0.107 -0.816", "H 0.948 -0.865 -1.154", "H -0.490 4.210 0.033", "H -0.659 0.479 1.558", "H 2.289 0.651 0.478", "H 2.414 -0.417 2.308", "H 2.020 -1.329 1.099"], "intermediate 2": ["O 0.874 1.763 -2.754", "Zr 0.152 1.681 -0.957", "O -1.955 1.178 -1.409", "O -0.356 1.380 1.236", "O 0.131 -0.503 -0.759", "Si -0.719 -1.885 0.131", "O 0.178 -2.903 -0.850", "O -2.158 -1.205 -0.451", "O -1.493 -3.126 1.052", "O -0.054 -1.223 1.551", "O -0.332 3.566 -0.637", "O 2.196 1.624 -0.109", "O 2.590 -0.384 1.491", "H 1.440 1.593 -3.516", "H -2.659 1.792 -1.146", "H -0.071 2.008 1.917", "H 0.086 -3.843 -0.638", "H -2.969 -1.581 -0.078", "H -2.007 -3.772 0.548", "H 2.944 1.693 -0.723", "H -0.322 -1.690 2.358", "H -2.194 0.255 -1.068", "H 0.819 -0.875 -1.334", "H -0.839 4.024 0.048", "H -0.224 0.456 1.581", "H 2.401 0.870 0.542", "H 1.680 -0.754 1.583", "H 2.861 -0.139 2.389"], "saddle 3": ["O -1.837 1.042 -2.476", "Zr -0.960 1.180 -0.716", "O -1.284 -1.016 -0.277", "O 0.026 1.057 1.359", "O 0.922 0.490 -1.304", "Si 2.442 -0.995 -0.557", "O 2.340 -0.010 0.786", "O 3.505 -2.184 -0.031", "O 1.138 -2.002 -0.798", "O 3.321 -0.415 -1.823", "O -2.825 1.244 0.558", "O -0.789 3.141 -0.606", "O -2.810 -1.019 2.001", "H -2.142 0.334 -3.060", "H -1.712 -1.267 0.573", "H 0.104 1.895 1.842", "H 2.867 -0.321 1.539", "H 4.446 -1.959 -0.035", "H 1.332 -2.938 -0.629", "H -3.608 -1.563 2.096", "H 3.041 0.425 -2.214", "H -0.436 -1.523 -0.389", "H 0.890 0.333 -2.262", "H -3.025 2.072 1.023", "H 0.950 0.685 1.271", "H -0.545 3.816 0.041", "H -2.951 0.498 1.204", "H -2.401 -1.001 2.882"], "the products' complex": ["O 2.001 0.944 0.221", "Zr 0.157 1.371 -0.494", "O 0.259 3.273 -0.921", "O 1.012 0.999 -2.627", "O -1.836 1.393 -1.632", "Si 1.044 -1.520 2.655", "O 0.710 -2.412 1.299", "O 2.342 -0.566 2.406", "O -0.311 -0.680 2.973", "O 1.358 -2.574 3.860", "O -0.206 -0.839 -0.743", "O -0.773 1.346 1.291", "O -2.640 -1.175 -1.903", "H 2.797 0.929 -0.331", "H -0.015 4.011 -1.480", "H 0.803 1.629 -3.336", "H 1.404 -2.992 0.948", "H 2.284 0.037 1.611", "H -0.524 0.096 2.380", "H -1.205 2.103 1.712", "H -2.706 -1.599 -2.774", "H 1.673 -2.244 4.715", "H -1.065 -1.158 -1.111", "H -2.268 0.525 -1.839", "H 0.934 0.113 -3.016", "H 0.090 -1.468 -0.039", "H -1.913 1.948 -2.424", "H -3.408 -1.491 -1.400"]}, "run_times": ["search by a learned potential (OrbMol-v2) plus a model of solvation (28 atoms): 695 s on 32 vCPUs (AMD EPYC).", "convergence of saddles, with the descents to their ends, by B3LYP-D4 in C-PCM water, in PySCF, 5 runs (28 atoms): 607 to 1,130 s each on 16 vCPUs (AMD EPYC, Intel Xeon).", "relaxation of the lowest candidates by B3LYP-D4 in C-PCM water, in PySCF, 4 runs (28 atoms): 395 to 571 s each on 16 vCPUs (AMD EPYC, Intel Xeon).", "search by a learned potential (OrbMol-v2) plus a model of solvation, 5 runs (13 to 28 atoms): 116 to 1,476 s each on 16 vCPUs (AMD EPYC, Intel Xeon).", "vibrations by B3LYP-D4 in C-PCM water, in PySCF, 7 runs (28 atoms): 565 to 961 s each on 32 vCPUs (AMD EPYC, Intel Xeon).", "def2-TZVPD single points in PySCF, in four functionals in SMD water, and in ωB97M-V also in C-PCM and a vacuum, 9 runs (28 atoms): 692 to 916 s each on 8 vCPUs (AMD EPYC, Intel Xeon).", "relaxation of the lowest candidates by B3LYP-D4 in C-PCM water, in PySCF (15 atoms): 377 s on 8 vCPUs (Intel Xeon).", "vibrations by B3LYP-D4 in C-PCM water, in PySCF (15 atoms): 196 s on 16 vCPUs (AMD EPYC).", "relaxation of the lowest candidates by B3LYP-D4 in C-PCM water, in PySCF, 4 runs (3 to 13 atoms): 17 to 136 s each on 4 vCPUs (AMD EPYC).", "vibrations by B3LYP-D4 in C-PCM water, in PySCF, 4 runs (3 to 13 atoms): 7 to 149 s each on 4 vCPUs (AMD EPYC, Intel Xeon).", "search by a learned potential (OrbMol-v2) plus a model of solvation, 3 runs (3 to 9 atoms): 10 to 228 s each on 4 vCPUs (AMD EPYC).", "def2-TZVPD single points in PySCF, in four functionals in SMD water, and in ωB97M-V also in C-PCM and a vacuum, 5 runs (3 to 15 atoms): 18 to 393 s each on 4 vCPUs (AMD EPYC, Intel Xeon)."]}